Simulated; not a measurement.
{"series": "Core levels after adsorption of the hydrides of group 16 on bare α-Al₂O₃(0001)", "what_changes": "the element", "about": "These values are gathered from the members' own records, and the series may have further members that aren't given here. A pair of members is compared in the methods that have both. The methods disagree on it if two put it in opposite orders, each by more than any stated margin, and it's otherwise too close to tell if one is within that margin. Signs are counted likewise. A percentage is null where the mean size is within the margin. Agreement between methods doesn't show that they're right.", "quantities": [{"quantity": "shift of the named atom's line from the free molecule's, in eV", "methods_and_checks": ["Plane-wave PAW DFT in VASP 6.6.1, as the difference of total energies with and without a core hole, corrected on a surface for the hole's periodic images. Each functional takes the same structure, which r²SCAN+rVV10 in our DFT code relaxed, mostly from a learned potential's proposal. Each element's binding energies are tied to one measured line, so the functionals' agreement on their size shows little, and it's their changes between members that test them. The runs have a frozen core, and on our test molecules r²SCAN's 2p shifts of Al, Si, P and S were on average 6 to 7% larger than all-electron PySCF's, by up to 0.6 eV, and some metals' were off by as large a share or more. A small shift whose initial- and final-state parts nearly cancel can be off by a larger one. A member with unlike atoms of an element gives the sort that its note names. Unless the quantity names an element, that atom can be of another element from one member to the next, as the one that binds comes first. Outside metals each face has its own zero, its vacuum level, so a change of binding energy between faces includes that of their potentials, and spectra wouldn't show it as it stands. Members can differ in their site and coverage, and their own records have the known errors."], "members": [{"member": "H2O", "note": "1s of O in H2O, bonded to 2 H, and to Al of the surface; counted from free H2O's O bonded to 2 H", "r²SCAN": 1.14, "HSE06": 1.15, "PBEsol": 1.0}, {"member": "H2S", "note": "2p3/2 of S in H2S, bonded to 2 H, and to Al of the surface; counted from free H2S's S bonded to 2 H; its sort is unchecked against measurements", "r²SCAN": -0.2, "HSE06": -0.14, "PBEsol": -0.29}, {"member": "H2Se", "note": "3d5/2 of Se in H2Se, bonded to 2 H, and to Al of the surface; counted from free H2Se's Se bonded to 2 H; its sort is unchecked against measurements", "r²SCAN": -0.41, "HSE06": -0.36, "PBEsol": -0.49}], "agreement": {"margin": 0.1, "all methods": {"on_each_member's_sign": {"agree": 3, "disagree": 0}, "on_each_pair's_order": {"agree": 3, "disagree": 0}}, "HSE06 against r²SCAN": {"on_each_member's_sign": {"agree": 3, "disagree": 0}, "on_each_pair's_order": {"agree": 3, "disagree": 0}, "mean_difference": 0.04, "mean_absolute_difference_as_percent_of_the_mean_size": 6.9, "mean_absolute_difference_in_changes_between_members_as_percent_of_their_mean_size": 3.2}, "PBEsol against r²SCAN": {"on_each_member's_sign": {"agree": 3, "disagree": 0}, "on_each_pair's_order": {"agree": 3, "disagree": 0}, "mean_difference": -0.103, "mean_absolute_difference_as_percent_of_the_mean_size": 17.7, "mean_absolute_difference_in_changes_between_members_as_percent_of_their_mean_size": 3.9}}}, {"quantity": "shift from the substrate's own line, of a surface atom that the species has changed, in eV", "methods_and_checks": ["Plane-wave PAW DFT in VASP 6.6.1, as the difference of total energies with and without a core hole, corrected on a surface for the hole's periodic images. Each functional takes the same structure, which r²SCAN+rVV10 in our DFT code relaxed, mostly from a learned potential's proposal. Each element's binding energies are tied to one measured line, so the functionals' agreement on their size shows little, and it's their changes between members that test them. The runs have a frozen core, and on our test molecules r²SCAN's 2p shifts of Al, Si, P and S were on average 6 to 7% larger than all-electron PySCF's, by up to 0.6 eV, and some metals' were off by as large a share or more. A small shift whose initial- and final-state parts nearly cancel can be off by a larger one. A member with unlike atoms of an element gives the sort that its note names. Unless the quantity names an element, that atom can be of another element from one member to the next, as the one that binds comes first. Outside metals each face has its own zero, its vacuum level, so a change of binding energy between faces includes that of their potentials, and spectra wouldn't show it as it stands. Members can differ in their site and coverage, and their own records have the known errors."], "members": [{"member": "H2O", "note": "2p3/2 of surface Al bonded to 3 O, and to O of the species", "r²SCAN": 0.1, "HSE06": 0.16, "PBEsol": 0.21}, {"member": "H2S", "note": "2p3/2 of surface Al bonded to 3 O, and to S of the species; its sort is unchecked against measurements", "r²SCAN": -0.1, "HSE06": -0.03, "PBEsol": 0.0}, {"member": "H2Se", "note": "2p3/2 of surface Al bonded to 3 O, and to Se of the species; its sort is unchecked against measurements", "r²SCAN": -0.16, "HSE06": -0.08, "PBEsol": -0.06}], "agreement": {"margin": 0.1, "all methods": {"on_each_member's_sign": {"agree": 0, "disagree": 0, "too_close_to_tell": 3}, "on_each_pair's_order": {"agree": 2, "disagree": 0, "too_close_to_tell": 1}}, "HSE06 against r²SCAN": {"on_each_member's_sign": {"agree": 0, "disagree": 0, "too_close_to_tell": 3}, "on_each_pair's_order": {"agree": 2, "disagree": 0, "too_close_to_tell": 1}, "mean_difference": 0.07, "mean_absolute_difference_as_percent_of_the_mean_size": 58.3, "mean_absolute_difference_in_changes_between_members_as_percent_of_their_mean_size": 7.7}, "PBEsol against r²SCAN": {"on_each_member's_sign": {"agree": 0, "disagree": 0, "too_close_to_tell": 3}, "on_each_pair's_order": {"agree": 2, "disagree": 0, "too_close_to_tell": 1}, "mean_difference": 0.103, "mean_absolute_difference_as_percent_of_the_mean_size": 86.1, "mean_absolute_difference_in_changes_between_members_as_percent_of_their_mean_size": 3.8}}}]}